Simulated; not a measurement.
{"formula": "Ta5Ga2Al", "space_group": "I4/mcm", "property": "plasma frequency and Fermi velocity", "method": {"name": "r²SCAN", "program": "The DFT code and BoltzTraP2 26.3.1", "known_error": "In our tests on 28 metals, its plasma frequencies missed the measured ones by 13% in the median and were mostly too high, most of all in the magnets Fe and FeSn, at 1.7 and 2.6 times the measured."}, "notes": ["BoltzTraP2 interpolated the bands from 210 irreducible k-points. The sums over the Fermi surface are at 300 K, without spin–orbit coupling. The plasma frequency is Drude's, unscreened. All electrons are taken to have one mean free path λ, which isn't calculated. Correlations that make electrons heavier are left out."], "values": {"plasma_frequency_eV": 2.76, "rms_fermi_velocity_1e5_m_per_s": 3.17, "resistivity_times_mean_free_path_1e-16_ohm_m2": 22.8, "lowest_plasma_frequency_eV": 2.06, "highest_plasma_frequency_eV": 3.79, "resistivity_times_mean_free_path_along_best_axis_1e-16_ohm_m2": 13.7, "resistivity_times_mean_free_path_along_worst_axis_1e-16_ohm_m2": 34.0}, "structure": {"cell": {"a": 10.228, "c": 5.101}, "sites": [["Ta", "4b", 0, 0.5, 0.25], ["Ta", "16k", 0.0766, 0.2215, 0], ["Ga", "8h", 0.1647, 0.6647, 0], ["Al", "4a", 0, 0, 0.25]], "relaxed_in": "r²SCAN", "starting_structure": "a calculated one, made by putting other elements into a structure from the Materials Project or the Crystallography Open Database and relaxing it with the learned potential PET-OMat"}, "ground_state": {"method": "r²SCAN", "program": "dft", "energy_above_hull_meV_per_atom": 32, "magnetic_order": "none"}, "notes_on_the_results": {"notes": ["The plasma frequency is 2.06 eV in the ab plane and 3.79 along c, with a root mean square of 2.76. On their own k-mesh, these sums have 0.48 states per eV and atom at the Fermi level.", "The resistivity times λ is 34.0 × 10⁻¹⁶ Ω m² in the ab plane and 13.7 along c, with a harmonic mean of 22.8."]}, "run_times": {"this_property": ["r²SCAN single point with band energies, 5 runs (16 atoms, 160 k-points): from 9 s (bands at 42 k-points) to 40 s (bands at 320 k-points) on 16 vCPUs (AMD EPYC), summing to 1.8 min.", "BoltzTraP2, band interpolation and Boltzmann transport, 3 runs (16 atoms, 8 bands): from 3 s (42 irreducible k-points) to 4 s (210 irreducible k-points) on 4 vCPUs (AMD EPYC), summing to 10 s.", "Together these used 30 vCPU-minutes."]}}